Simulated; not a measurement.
{"formula": "La6NiOs2Br3", "space_group": "C2/m", "property": "orbital make-up of the electronic states", "method": {"name": "r²SCAN+rVV10, with Löwdin's projections of the states", "program": "our DFT code", "known_error": "In our tests on 61 crystals, our DFT code and VASP agreed within 0.05 eV on a centre and 1 point on a share nine times in ten, but another choice of orbitals often changes a share by 10 to 60% of itself, and typically moves a centre by 0.1 eV, or by 0.3 for an early metal's d and 0.7 for a metal's p."}, "notes": ["Our DFT code projects the states on free atoms' orbitals, made orthogonal by Löwdin's method, and our own script averages over energy, so counts and shares are approximate.", "A shell's centre is the mean energy of the middle 80% of its filled states, over all its element's atoms, and its marks are the means around their 10% and 90% points. Its count includes its share of the bonds, so a formally empty shell has one too.", "Energies are from the Fermi level, and states are counted down to −12 eV, or −17 for La 5d and Br 4p. A shell may have gaps between its marks, so its centre is a mean and needn't be a level. Weight in a distant band can pull a mark far out, and the centre too.", "Densities of states are of both spins, and are converged to about 5%, except beside narrow peaks and in dips. Those at the Fermi level are averaged over about 0.1 eV, so beside a steep edge they take in its tail.", "The rest of the states lies in shells that aren't named, such as most elements' outer s, or in no orbital, as between the atoms. Most metals' empty p shells aren't projected on, so their neighbours' counts and shares take in part of that weight.", "The d shell of La is wide enough to take in part of the neighbours' states, so its weight in the filled states and at the Fermi level can be too high.", "The f shell of La is empty in the free atom, so its count is mixed in from other states, and its weight in the filled states and at the Fermi level depends much on the projection.", "These states are calculated without spin–orbit coupling, which would split Br 4p and Os 5d."], "structure": {"cell": {"a": 7.144, "b": 12.377, "c": 8.186, "beta": 106.95}, "sites": [["La", "4i", 0.2726, 0, 0.8021], ["La", "8j", 0.2349, 0.1691, 0.1974], ["Ni", "2a", 0, 0, 0], ["Os", "4g", 0, 0.3335, 0], ["Br", "2d", 0, 0.5, 0.5], ["Br", "4h", 0, 0.1679, 0.5]], "relaxed_in": "r²SCAN+rVV10", "starting_structure": "a calculated one from the Alexandria database"}, "values": {"filled_shells": {"La 5d": {"electrons_per_atom": 2.1, "centre_eV": -2.09, "lower_mark_eV": -5.0, "upper_mark_eV": -0.3}, "La 4f": {"electrons_per_atom": 0.2, "centre_eV": -1.75, "lower_mark_eV": -3.3, "upper_mark_eV": -0.6}, "Ni 3d": {"electrons_per_atom": 8.9, "centre_eV": -1.79, "lower_mark_eV": -2.2, "upper_mark_eV": -1.4}, "Os 5d": {"electrons_per_atom": 7.1, "centre_eV": -1.87, "lower_mark_eV": -2.8, "upper_mark_eV": -1.3}, "Br 4p": {"electrons_per_atom": 5.4, "centre_eV": -5.42, "lower_mark_eV": -5.9, "upper_mark_eV": -4.5}}, "states_at_the_fermi_level_per_eV_per_atom": 0.37, "mean_states_per_eV_per_atom_in_ranges_from_the_fermi_level": {"−1.5 to 0 eV": 0.63, "−0.3 to 0 eV": 0.49, "0 to 0.3 eV": 0.28, "0 to 1.5 eV": 0.71}, "shares_at_the_fermi_level_percent": {"La 5d": 64, "La 4f": 5, "Os 5d": 4, "Br 4p": 2, "Ni 3d": 2, "the rest": 22}, "states_at_the_fermi_level_per_eV_per_atom_of_its_element": {"La 5d": 0.47, "La 4f": 0.039, "Ni 3d": 0.082, "Os 5d": 0.083, "Br 4p": 0.033}}, "ground_state": {"method": "r²SCAN+rVV10", "program": "our DFT code", "energy_above_hull_meV_per_atom": 0, "magnetic_order": "none"}, "notes_on_the_results": {"notes": ["Within 1.5 eV of the Fermi level the density of states, per eV and atom and averaged over about 0.1 eV, is highest (2.36) at −1.40 eV. It stays above half of that from −2.48 to −1.27 eV, which reaches beyond those 1.5 eV. Within 1.5 eV of the Fermi level it is lowest (0.084) at −1.10 eV."]}, "run_times": {"this_property": ["Our DFT code, r²SCAN+rVV10 single point with density of states (12 atoms, 180 k-points, 1,089-point k-mesh for the density of states): 1.8 min on 16 vCPUs (Intel Xeon)."]}}